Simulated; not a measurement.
{"material": "amorphous Sb₅₂Te₄₈", "nominal_atomic_percent": {"Sb": 52.0, "Te": 48.0}, "how_its_cells_were_made": "A learned potential (a NEP) cooled 6 melts of about 100 atoms (starting temperature 1200 K) at 2.1 to 6.3 K/ps, under 0.3 GPa, and another, PET-MAD, annealed them. VASP, in r²SCAN+rVV10 without spin, then relaxed each glass's atoms and volume at 0 K. The melts were cooled under a load, which was chosen to bring six trial glasses near their measured densities. So fast a quench leaves more disorder than a real glass has, and the composition may really crystallise or unmix.", "cell": "Number 5 of 6. One cell's values scatter about the glass's.", "atoms_in_the_cell": {"Sb": 52, "Te": 48}, "structure": {"method": "A learned potential's quench, last relaxed in r²SCAN+rVV10 by our DFT code.", "cubic_cell_side_angstrom": 15.155, "positions_angstrom": {"Sb": [[1.8, 6.68, 3.26], [8.91, 8.37, 8.53], [11.85, 3.14, 14.98], [8.99, 11.51, 11.19], [1.26, 2.27, 9.89], [14.87, 1.63, 13.95], [5.73, 1.15, 8.38], [3.53, 2.1, 2.68], [8.07, 6.97, 1.58], [1.65, 10.16, 8.91], [3.53, 14.18, 2.9], [4.25, 11.15, 6.01], [4.81, 6.86, 6.54], [15.1, 11.04, 4.08], [14.07, 2.3, 6.36], [6.93, 5.76, 10.8], [1.87, 13.71, 0.52], [11.36, 7.0, 9.14], [15.15, 13.56, 11.08], [14.03, 6.74, 14.41], [5.07, 11.73, 11.63], [0.42, 6.11, 7.05], [2.59, 1.47, 13.79], [11.24, 14.73, 5.08], [11.55, 13.51, 13.44], [14.38, 13.96, 13.83], [10.47, 4.42, 8.24], [7.84, 4.99, 4.48], [10.59, 0.93, 12.47], [8.34, 8.61, 11.41], [6.04, 10.97, 1.7], [13.66, 4.67, 2.95], [14.61, 12.53, 1.65], [10.92, 6.59, 11.99], [12.74, 1.89, 2.38], [5.58, 8.99, 12.25], [1.99, 9.33, 0.57], [12.91, 10.09, 10.18], [8.42, 0.73, 14.41], [3.67, 5.58, 14.57], [8.04, 11.22, 3.84], [7.34, 14.01, 4.39], [6.24, 14.92, 10.96], [2.87, 6.46, 10.3], [9.01, 13.87, 6.73], [3.29, 4.77, 7.95], [8.58, 1.31, 7.97], [0.22, 13.54, 7.57], [5.0, 5.4, 4.05], [11.29, 9.68, 1.78], [13.21, 7.48, 6.0], [7.28, 2.13, 4.48]], "Te": [[0.55, 4.95, 0.79], [13.41, 5.09, 12.24], [7.18, 12.53, 13.34], [6.23, 2.24, 1.81], [10.23, 2.11, 4.29], [13.99, 1.26, 10.85], [9.68, 8.19, 3.59], [2.8, 12.89, 8.6], [0.29, 7.43, 9.62], [3.38, 11.48, 14.61], [6.32, 1.9, 12.77], [14.44, 10.71, 7.39], [7.75, 4.82, 7.29], [6.74, 9.91, 5.98], [11.73, 5.85, 0.76], [5.46, 7.84, 2.21], [12.46, 12.86, 10.37], [10.45, 10.73, 8.5], [0.31, 1.13, 1.64], [2.4, 8.22, 5.74], [9.1, 3.32, 0.21], [2.81, 0.12, 11.29], [5.09, 3.53, 9.89], [0.49, 13.84, 4.76], [12.34, 0.41, 7.56], [4.36, 2.61, 5.31], [11.8, 9.29, 12.72], [11.88, 5.03, 5.42], [9.13, 14.8, 10.36], [9.1, 3.97, 10.86], [14.33, 7.91, 3.37], [10.97, 14.3, 1.05], [1.47, 1.16, 7.28], [4.6, 8.61, 9.63], [5.01, 13.94, 5.95], [6.39, 5.5, 13.59], [2.25, 7.78, 13.38], [2.38, 4.05, 12.59], [6.83, 11.83, 9.37], [14.57, 10.28, 15.07], [3.62, 11.07, 3.25], [8.8, 8.89, 14.86], [14.09, 4.07, 8.55], [12.23, 11.08, 4.21], [9.58, 11.76, 0.79], [5.91, 13.91, 1.39], [0.64, 10.64, 11.52], [1.02, 4.25, 4.51]]}}, "density": {"method": "The volume that VASP's r²SCAN+rVV10 gave after the learned potential's quench.", "known_error": "It was about 4% under the measured density in 32 chalcogenide glasses and films.", "g_per_cm3": 5.94}, "thermal_conductivity": {"method": "Calculated by the harmonic theory of Allen and Feldman, in r²SCAN+rVV10 without spin, by our plane-wave PAW DFT code. That relaxed the cell's atoms again at its volume, to 0.003 eV/Å, and found its force constants by perturbation theory, at 300 eV and Γ. They were interpolated to 4×4×4 wavevectors. The long-ranged forces of the Born charges are left out in this cell, where the filled and empty levels at that k-point, which may be a defect's, lie within 0.5 eV, and the levels there are smeared by 0.05 eV. A mode's diffusivity sums its couplings to the others by the heat flux, and we gave that sum's delta function a Gaussian's standard deviation of 0.27 meV, which is four spacings of the lower half of the modes. The modes have Bose–Einstein statistics, and the structure is frozen at every temperature. Anharmonicity, the long free paths of sound waves, any electrons' heat and a film's interfaces are left out.", "known_error": "It usually reads low, and it failed its check on changes. For about 35 chalcogenide glasses and films at room temperature, it gave a median of about 0.75 of the measured value, and 0.6 to 1.15 for eight in ten. Most bulk selenides read about 0.7, as did Ge₂Sb₂Te₅, the best-measured film, while one laboratory's films and two Te-rich glasses mostly read high. It followed the changes among bulk Ge–Ga–Se glasses, but among like tellurides it did worse than assuming none. Other temperatures are unchecked, and many such glasses soften or crystallise below 600 K.", "at_300_k_w_per_m_k": 0.16, "along_x_y_and_z_at_300_k_w_per_m_k": [0.156, 0.178, 0.145], "by_temperature_w_per_m_k": {"100 K": 0.149, "150 K": 0.155, "200 K": 0.158, "250 K": 0.159, "300 K": 0.16, "400 K": 0.16, "500 K": 0.16, "600 K": 0.161}}, "notes_on_the_results": {"remarks": ["6 of the 6 melts showed Bragg peaks at first, and ended amorphous only when cooled again, faster."]}, "run_times": ["r²SCAN+rVV10 relaxation, perturbation theory and Allen–Feldman sums in our DFT code (100 atoms): 3,458 s on 16 vCPUs (AMD EPYC)."]}